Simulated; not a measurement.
{"formula": "Ag3Sn2Si3P6", "space_group": "I-43m", "property": "core-level shift in X-ray photoemission", "of": {"line": "Ag 3d", "reference": "silver, in space group 225"}, "method": {"name": "r²SCAN without spin–orbit coupling, with a core electron taken out of one atom in a supercell of 28 atoms, and the valence electrons relaxed (ΔSCF). Our own script subtracts the reference crystal's result", "program": "VASP 6.6.1, with our DFT code and pydefect 0.10.1 for a charged supercell's images", "known_error": "In our tests on 31 lines of mostly covalent crystals with a gap and no oxygen or halogen, it missed the measured shifts by 0.3 eV on average, usually too high, and by about 0.9 in diamond, AlN and ZnS, while in ionic oxides most shifts were about 1 eV too high."}, "notes": ["The hole leaves the supercell charged. The screening part includes a correction of +0.12 eV for its periodic images, with the electrons' permittivity of 20.5 that our DFT code gives in r²SCAN.", "Counted from the valence band's top, as the known error's measurements of such crystals are too, a shift tells as much of that top as of the atom's charge. Counted from the Fermi level, as most spectra are, the line would lie higher by up to that top's real distance from the conduction band. The top is r²SCAN's, whose error differs between kinds of state, so a small shift between two crystals with unlike tops may be the functional's.", "A positive shift is a higher binding energy than the reference's. The initial-state part is from the level's depth in the ground state, and the screening part is positive where the hole is screened less well than in the reference. Satellites, vibrations and surfaces are left out.", "The level's depth is from the crystal's own cell, and the screening part from two runs of the supercell with the same settings, with the hole and without. There the hole's atom is a species of its own, and the others may have softer PAW files.", "The reference was calculated at its measured structure."], "caution": "The crystal's structure or ground state is in some doubt; see the notes after the results.", "values": {"binding_energy_from_the_valence_band_top_eV": 368.87, "binding_energy_shift_eV": 0.57, "initial_state_part_eV": 0.35, "screening_part_eV": 0.23, "counted_from": "the valence band's top", "reference_counted_from": "the Fermi level"}, "structure": {"cell": {"a": 10.407}, "sites": [["Ag", "12e", 0.1966, 0, 0], ["Sn", "8c", 0.2053, 0.2053, 0.2053], ["Si", "12d", 0.25, 0.5, 0], ["P", "24g", 0.1257, 0.1257, 0.6266]], "relaxed_in": "r²SCAN", "starting_structure": "a measured one from the Crystallography Open Database"}, "ground_state": {"method": "r²SCAN", "program": "our DFT code", "energy_above_hull_meV_per_atom": 0, "magnetic_order": "none"}, "notes_on_the_results": {"notes": ["The remaining notes are on the crystal's structure and ground state.", "In r²SCAN, a gap as narrow as this crystal's is often half the real one, or less."]}, "run_times": {"this_property": ["Our DFT code, r²SCAN DFPT permittivity and Born charges with their ground state (28 atoms, 4×4×4 k-mesh, 4×4×4 k-mesh for the density and further k-points of its own for the field's response): 2.8 min on 16 vCPUs (AMD EPYC).", "pydefect, image-charge correction: 1 s on 4 vCPUs (Intel Xeon).", "Its runs, timed or not, include those on its reference."]}}